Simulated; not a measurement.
{"formula": "GaBr2F", "space_group": "Pnna", "property": "Bader charges", "method": {"name": "r²SCAN+rVV10, with Bader's analysis of the density", "program": "our DFT code", "known_error": "In our tests on over 100 crystals, our DFT code's and VASP's mean charges of an element differed by 0.01 e in the median, and by about 0.3 e at most, in perchlorates, where our DFT code's match a calculation with all the electrons."}, "notes": ["A Bader charge is not an oxidation state: in a salt it's usually smaller, and in an alloy it also counts how the atoms share the space.", "Our own script averages the atoms' charges, and gives any maximum of the density on a bond between two like atoms of a non-metal or metalloid to those atoms.", "The remaining notes are on the crystal's structure and ground state.", "The gap of a halide in r²SCAN+rVV10 is typically 25 to 35% too narrow, by our tests."], "values": {"mean_charges_e": {"Ga": 1.68, "Br": -0.46, "F": -0.76}, "mean_basin_volumes_Å3": {"Ga": 11.3, "Br": 41.3, "F": 14.7}}, "structure": {"cell": {"a": 6.467, "b": 4.517, "c": 15.566}, "sites": [["Ga", "4c", 0.25, 0, 0.1648], ["Br", "8e", -0.0108, 0.2503, 0.1027], ["F", "4d", 0.3637, 0.25, 0.25]], "relaxed_in": "r²SCAN+rVV10", "starting_structure": "a calculated one from the Alexandria database"}, "ground_state": {"method": "r²SCAN+rVV10", "program": "our DFT code", "energy_above_hull_meV_per_atom": 60, "magnetic_order": "none"}, "notes_on_the_results": {"notes": ["The basins leave out 4% of the cell, where the density is under 0.001 electrons per bohr³."]}, "run_times": {"this_property": ["Our DFT code, r²SCAN+rVV10 single point with Bader charges (16 atoms, 84 k-points): 16 s on 16 vCPUs (Intel Xeon)."]}}